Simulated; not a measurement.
{"fragment": "HI", "formula": "HI", "covered_by": "F*, 18 in the cell, or 14.5 a nm²", "face": "tetragonal WSi₂(112)", "about": "Part of a network of reactions for the thermal atomic layer deposition of WSi2 on itself. The slab was cut from the crystal at rev-vdW-DF2's lattice (a = 3.226, c = 7.858 Å), and is 8.4 Å thick, with its lowest 57% of atoms held and Si outermost. In rev-vdW-DF2 it had the lowest surface energy of 19 endings of 9 low-index faces that aren't polar, each in its smallest cell, at chemical potentials midway between those of the film's equilibria with its two neighbouring solids. In rev-vdW-DF2's tests of this slab with Cl, CO and an adatom, a finer k-mesh than the energies' moved an energy of adsorption by up to 0.005 eV (0.3%), a wider cell (where the site was the same) by 0.04 eV (2.4%), and more held layers by 0.09 eV (5.5%), where the percentages are of those energies' mean size. Its outer atoms shift off their symmetric places, in patterns that lie within 0.02 eV a cell of one another. The film is taken to be this form of the crystal, though it may grow in another, or be amorphous.", "method": "Plane-wave PAW DFT in our DFT code. rev-vdW-DF2 made the structures and vibrations, from starts that learned potentials proposed, and r²SCAN+rVV10, optB88-vdW and RPBE are single points on those structures. optB88-vdW is close kin to rev-vdW-DF2, so their agreement shows little. RPBE has no dispersion, so it binds large fragments too weakly, to the slab and to each other. A star marks what is adsorbed. Energies are electronic, with no zero-point energy unless they say so. PET-MAD ran with D3 dispersion. The slab is W24Si60, with its lowest 48 atoms held, in a cell of 1.24 nm² by 25 Å, with a dipole correction. Its k-mesh is 2×2 shifted for structures and 3×3 for energies, which are extrapolated from a Gaussian smearing of 0.2 eV. Each energy had a search for lower electronic states. rev-vdW-DF2's also tested for a magnet, and the other methods have spin only where it found one. In a bond or a structure the slab's atoms are marked (s) and the layer's (l), and z is from the slab's highest atom under the layer alone. Atoms count as bonded within 1.22 times the sum of their covalent radii plus 0.1 Å, and hollows of different stacking aren't told apart. Wavenumbers are with the slab held still, so by the reduced mass the stretch of a bond to one of its atoms is too low, by up to about half where that atom is much the lighter. The layer is held still too, so the stretch of a heavy atom's bond to one of its light atoms can be several times too low. The layer's copies are spectators, and whatever the equation names is added to them. Every structure has that same count, which stay whole on the slab but are arranged anew, and its energy is taken against the layer alone, as its own search arranged it, which needn't be the lowest way. What is added can squeeze the spectators into the rest of a small cell, which can cost more than on a wide face at this coverage. Only a metal atom that is added, bare or in a complex, may bond to spectators, and not if one of its ligands is their like. Any other bond to one counts as another species, and so as another step. Whether such a layer would form, or last at a process's temperature, isn't tested here.", "the_layer_alone_in_rev-vdW-DF2": {"copies_by_their_bonds": {"F to 1 Si": 12, "F to 1 Si and 1 W": 4, "F to 2 Si": 2}, "it_rebuilds_the_face": "It moves atoms of the slab by up to about 1.5 Å."}, "known_errors": ["Against 9 binding energies of H, O and small molecules on Ru, Rh and Ir, derived from measurements, the mean absolute error was 0.33 eV (29% of the mean size) in rev-vdW-DF2, 0.49 (43%) in r²SCAN+rVV10, 0.33 (29%) in optB88-vdW and 0.29 (25%) in RPBE. In rev-vdW-DF2, all of them were too strong. RPBE's error is mostly that of NH₃ and two alkanes, which it binds too weakly or not at all. In rev-vdW-DF2, 7 differences between them of over 0.2 eV (0.61 on average) were 25% off, and 100% had the right sign. So rev-vdW-DF2 missed our pass mark (0.2 eV and 25%, with differences under 50% off and 85% right in sign). Trends between faces are barely tested. No measured case had a halogen, a precursor or a large ligand, or was on Mo or a compound.", "That check is of clean faces. Among spectators only two values were checked, water's binding among O on Ru and CO's barrier to burning among O on Rh (with 0.44 of a layer, against the measured 0.5), and the mean absolute error was 0.18 eV (20% of the mean size) in rev-vdW-DF2, 0.33 (37%) in r²SCAN+rVV10, 0.18 (21%) in optB88-vdW and 0.27 (30%) in RPBE. These are too few for a pass.", "A lower arrangement may exist. A fragment that is no step's reactant has seldom had such a start.", "Of 161 random states and tops on covered faces, a search twice as long from another seed found one lower by over 0.1 eV for 29 (18%), by 1.12 eV at most, and only a higher one for 25. It found one for 1 of the 2 that had none.", "In 14 random cases with no spin in the narrower cells, VASP's r²SCAN+rVV10 gave the saddles' heights over their two ends within 0.008 eV of this program's on average (1.0% of their mean size), and 0.04 eV at worst."], "search": "The learned potential PET-MAD relaxed 124 starts, and then 64 changes to the lowest. Some were set aside, as it broke up (23 starts); one of the slab's atoms left its site (11 starts). Another learned potential relaxed the lowest again. DFT relaxed 5 of the proposed structures.", "reaction": "HI(g) → HI*", "its_energy_eV": {"covered": {"rev-vdW-DF2": -0.24, "r²SCAN+rVV10": -0.27, "optB88-vdW": -0.32, "RPBE": 0.07, "range": "0.39 eV, 173% of their mean size (0.08 eV without RPBE)", "signs": "differ, but only by RPBE's"}, "clean": {"rev-vdW-DF2": -0.34, "r²SCAN+rVV10": -0.36, "optB88-vdW": -0.37, "RPBE": 0.03}}, "rise_from_the_clean_face_eV": {"rev-vdW-DF2": 0.1, "r²SCAN+rVV10": 0.08, "optB88-vdW": 0.05, "RPBE": 0.04, "range": "0.06 eV, of values near zero (0.05 eV without RPBE)", "signs": "agree"}, "in_rev-vdW-DF2": {"bonded": "it lies clear of the slab", "bonded_on_the_clean_face": "no bond to the slab", "bonds_to_the_slab_Å": "none, and the nearest contact is 4.12 Å", "own_bonds_Å": {"I1–H2": 1.63}, "bader_charge_e": 0.05, "bader_charges_e": {"I1": 0.07, "H2": -0.02}, "work_function_eV": {"the_layer_alone": 6.47, "with_it": 6.44}, "wavenumbers_cm-1": "12 28 30 113 185 2229", "to_the_nearest_spectators_Å": ["H2–F(l) 2.55", "I1–F(l) 3.56", "I1–F(l) 3.62"], "structure_Å": "I1 0.00 0.00 3.01; H2 1.03 1.18 2.55; F(l) 1.06 2.71 0.52; F(l) 2.88 -0.03 0.92; F(l) -2.90 -0.96 1.07"}, "doubts": ["Some of these results are doubtful; see the notes after them."], "notes_on_the_results": {"doubts": ["HI*, with the layer, moves an atom of the slab by about 1.49 Å, so it doesn't simply lie on the face as that was cut.", "In rev-vdW-DF2 4 of 5 starts of HI* on the clean face didn't stay as they were. The lowest of those became H* + I*, 1.79 eV below the given state, which may be short-lived."]}, "run_times": ["a search for a fragment's layers with the learned potential PET-MAD (113 atoms): 4,293 s on 16 vCPUs (AMD EPYC).", "anneals by molecular dynamics, and relaxations with a learned potential, and not DFT (102 atoms): 101 s on one shared H100.", "relaxations with a learned potential, and not DFT, 2 runs (102 to 104 atoms): 2 s each on one shared H100.", "rev-vdW-DF2 relaxation of a slab in our DFT code, 10 runs (102 to 104 atoms): 95 to 404 s each on 16 vCPUs (AMD EPYC, Intel Xeon).", "rev-vdW-DF2 single point on a slab in our DFT code, with a search for lower electronic states, 5 runs (102 to 104 atoms): 22 to 475 s each on 16 vCPUs (AMD EPYC, Intel Xeon).", "a search for a fragment's poses with the learned potential PET-MAD (86 atoms): 104 s on 16 vCPUs (AMD EPYC).", "a search for a fragment's poses among spectators with the learned potential PET-MAD (104 atoms): 829 s on 16 vCPUs (AMD EPYC).", "r²SCAN+rVV10 single point on a slab in our DFT code, with a search for lower electronic states, 3 runs (102 to 104 atoms): 154 to 285 s each on 16 vCPUs (AMD EPYC, Intel Xeon).", "optB88-vdW single point on a slab in our DFT code, with a search for lower electronic states, 3 runs (102 to 104 atoms): 55 to 98 s each on 16 vCPUs (AMD EPYC, Intel Xeon).", "RPBE single point on a slab in our DFT code, with a search for lower electronic states, 3 runs (102 to 104 atoms): 36 to 60 s each on 16 vCPUs (AMD EPYC, Intel Xeon).", "rev-vdW-DF2 force constants of an adsorbate by finite differences in our DFT code (104 atoms): 307 s on 16 vCPUs (Intel Xeon)."]}